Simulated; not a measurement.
{"formula": "ZrMnCu4", "space_group": "F-43m", "property": "optical response and colour of a metal", "method": {"name": "r²SCAN", "program": "dft", "known_error": "In our tests on 21 metals, its reflectance near 633 nm missed the measured one by 4 percentage points in the median, but by 19 to 28 in copper, TiN and AuAl₂, and in an earlier test by 38 in VN."}, "notes": ["The spectrum is that of independent particles, without local fields or spin–orbit coupling. The free electrons' damping isn't calculated, but taken as 0.1 eV. The transitions between bands are smeared by 0.1 eV, and their lifetimes, which would smooth peaks and dips, are left out.", "A reflectance is a flat surface's at normal incidence, and the colour is that of its mirror reflection in daylight. They and ε are means over polarisations. The film is free-standing and has that mean ε, and the sunlight is AM1.5G. The sphere is far smaller than the wavelength, and a value for a range is a mean over photon energy.", "r²SCAN puts the filled d bands of Cu too high, so any transitions from them begin too low, in a true metal by some tenths of an eV. These are the figures of the magnetic order that is given, and can change much with that order. The plasma energy and colour can be far off if the moments are false.", "The lowest plasmon is taken as the first energy at which ε₁ rises through zero with an ε₂ under 2, or under 5 if that zero is sharp. The strongest peak of energy loss can lie far higher. Over 8 eV ε₁ often grazes zero, so the plasmon can be many eV wide, and another zero could have counted. Its energy hasn't been tested against measurement.", "The remaining notes are on the crystal's structure and ground state.", "r²SCAN can give a metal moments that are too large, or that the real one lacks, and can choose the wrong order."], "caution": "The crystal's structure or ground state is in some doubt; see the notes after the results.", "structure": {"cell": {"a": 6.925}, "sites": [["Zr", "4a", 0, 0, 0], ["Mn", "4c", 0.25, 0.25, 0.25], ["Cu", "16e", 0.6244, 0.6244, 0.6244]], "relaxed_in": "r²SCAN", "starting_structure": "a calculated one from the Alexandria database"}, "values": {"unscreened_plasma_energy_of_free_electrons_eV": 4.13, "lowest_plasmon_eV": 10.71, "interband_onset_eV": null, "reflectance_percent": {"450 nm": 52, "550 nm": 59, "633 nm": 57, "650 nm": 57}, "permittivity_at_633_nm": {"ε1": -1.9, "ε2": 22}, "interband_ε2": {"0.5 eV": 48, "0.75 eV": 56, "1 eV": 37, "1.25 eV": 27, "1.5 eV": 23, "2 eV": 22, "3 eV": 13, "5 eV": 8.4}, "plasmonic_quality_−ε1/ε2_at_633_nm": 0.09, "colour_CIELAB": {"L*": 80, "a*": 0, "b*": 5, "C*": 5}, "sunlight_absorbed_by_an_opaque_piece_percent": 40, "daylight_through_a_10_nm_film_percent": 23, "absorption_of_a_small_sphere_in_water_um2_per_um3": {"400 to 700 nm": 16, "700 to 1350 nm": 5.2}, "mean_interband_ε2_from_800_to_2500_nm": 38}, "ground_state": {"method": "r²SCAN", "program": "dft", "energy_above_hull_meV_per_atom": 32, "magnetic_order": "ferromagnetic", "kind_of_order_is_decided_in_this_method": false}, "notes_on_the_results": {"notes": ["The mean ε₁ first rises through zero at 1.50 eV, but with an ε₂ of 23 that is too damped to count as a plasmon. The lowest zero that is sharp, or has little loss, is the plasmon at 10.71 eV.", "The mean ε₂ of the transitions between bands is already over 1 at 0.3 eV, the lowest energy that is looked at, so no onset is given. A clear window, in which it stays under 1 just above the plasmon, is looked for only where the plasmon lies under 5 eV.", "The absorption of a small sphere of it in water has no strong, clear peak between 0.5 and 5 eV, but rises to 62 μm² per μm³ by 5 eV. The sphere's plasmon needs ε₁ near −3.5 and a small ε₂.", "The remaining notes are on the crystal's structure and ground state.", "The magnetic order is undecided, since the lowest states are too close to rank with confidence."]}, "run_times": {"this_property": ["r²SCAN single point with independent-particle optics (6 atoms, 10×10×10 k-mesh, 91 bands, k·p interpolation between the k-points, spin-polarised): 71 s on 4 vCPUs (Intel Xeon)."]}}